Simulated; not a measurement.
{"formula": "Ba3B6O11F2", "space_group": "P2_1", "property": "band gap", "method": {"name": "HSE06, without phonons or spin–orbit coupling, but for the values that name the coupling", "program": "dft"}, "structure": {"cell": {"a": 6.571, "b": 8.521, "c": 9.696, "beta": 101.27}, "sites": [["Ba", "2a", 0.0054, 0, 0.2398], ["Ba", "2a", 0.4363, 0.1537, 0.9649], ["Ba", "2a", 0.4383, 0.6465, 0.4578], ["B", "2a", 0.0052, 0.3202, 0.4524], ["B", "2a", 0.0791, 0.6274, 0.1358], ["B", "2a", 0.0821, 0.8528, 0.9338], ["B", "2a", 0.0916, 0.0959, 0.6349], ["B", "2a", 0.289, 0.3818, 0.2026], ["B", "2a", 0.3091, 0.8596, 0.7335], ["O", "2a", 0.0067, 0.6761, 0.2648], ["O", "2a", 0.0538, 0.4765, 0.4483], ["O", "2a", 0.0578, 0.022, 0.9584], ["O", "2a", 0.1164, 0.2917, 0.1582], ["O", "2a", 0.1214, 0.773, 0.0692], ["O", "2a", 0.1415, 0.2207, 0.535], ["O", "2a", 0.1765, 0.7612, 0.6237], ["O", "2a", 0.2618, 0.8214, 0.8687], ["O", "2a", 0.2841, 0.5414, 0.1864], ["O", "2a", 0.2876, 0.0241, 0.6958], ["O", "2a", 0.4704, 0.307, 0.2637], ["F", "2a", 0.3583, 0.4359, 0.8874], ["F", "2a", 0.3675, 0.933, 0.3863]], "relaxed_in": "r²SCAN", "starting_structure": "a measured one from the Crystallography Open Database"}, "values": {"band_gap_eV": 7.08, "gap_type": "direct", "valence_top_at": "Γ", "conduction_bottom_at": "Γ", "least_direct_gap_eV": 7.08, "band_gap_with_spin_orbit_eV": 7.08}, "ground_state": {"method": "r²SCAN", "program": "dft", "energy_above_hull_meV_per_atom": 0, "band_gap_eV": 5.94, "magnetic_order": "none"}, "notes_on_the_results": {"notes": ["Spin–orbit coupling doesn't change the gap in r²SCAN on this structure, and so is taken not to change HSE06's."], "on_the_method": {"known_error": "In our tests on 19 crystals other than halides to which it gave over 6 eV, HSE06 missed the measured gap, mostly an edge of absorption, by 0.65 eV on average, and was usually too narrow."}}, "run_times": {"this_property": ["HSE06 single point with band energies (44 atoms, 12 k-points, bands at 1 k-point): 52 s on 16 vCPUs (AMD EPYC).", "r²SCAN+SOC single point with band energies (44 atoms, 24 k-points, with a search for the band edges over many further k-points): 3.3 min on 16 vCPUs (Intel Xeon).", "Together these used 66 vCPU-minutes.", "Of these, the runs added for a study of the band edges with spin–orbit coupling (methods run: r²SCAN+SOC) used 53 vCPU-minutes.", "A calculation may also rest on runs that weren't added for it."]}}